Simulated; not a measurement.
{"formula": "Ca6PuO8", "space_group": "Fm-3m", "property": "orbital make-up of the electronic states", "method": {"name": "r²SCAN+U (U = 1 eV on Pu), with Löwdin's projections of the states", "program": "dft", "known_error": "We haven't tested it with a U on an f shell, and without a U another choice of orbitals often changes a share by 10 to 60% of itself, and typically moves a centre by 0.1 eV, or by 0.3 for an early metal's d and 0.7 for a metal's p."}, "notes": ["The DFT code projects the states on free atoms' orbitals, made orthogonal by Löwdin's method, and our own script averages over energy, so counts and shares are approximate.", "A shell's centre is the mean energy of the middle 80% of its filled states, over all its element's atoms, and its marks are the means around their 10% and 90% points. Its count includes its share of the bonds, so a formally empty shell has one too.", "What a shell has below the lowest energy that is counted, as in the 2s bands of N, O and F, is left out, so its count can be short.", "Energies are from the valence-band top, and states are counted down to −12 eV. A shell may have gaps between its marks, so its centre is a mean and needn't be a level. Weight in a distant band can pull a mark far out, and the centre too.", "The U lowers the filled states of the shell that it acts on and raises the empty ones, so these figures depend on its size.", "In reality the 5f states of Pu are much changed by spin–orbit coupling and by correlation, which are left out, so their figures are only a rough guide.", "The shares of the highest filled and the lowest empty state are means over any states that are degenerate with them. Those within 0.3 eV can differ, since a flatter band nearby can outweigh that state.", "The rest of the states lies in shells that aren't named, such as most elements' outer s, or in no orbital, as between the atoms. Most metals' empty p shells aren't projected on, so their neighbours' counts and shares take in part of that weight.", "The empty d shell of Ca is projected on for the shares, and not for the counts.", "The d shells of Ca and Pu are wide enough to take in part of the neighbours' states, so their weight in the filled states can be too high.", "The remaining notes are on the crystal's structure and ground state.", "With spin–orbit coupling a gap in r²SCAN+U is usually too narrow, so it needn't be nearer the real one than the gap without.", "r²SCAN+U can choose the wrong magnetic order, or give one to a crystal that really has none."], "caution": "The crystal's structure or ground state is in some doubt; see the notes after the results.", "structure": {"cell": {"a": 9.651}, "sites": [["Ca", "24d", 0, 0.25, 0.25], ["Pu", "4a", 0, 0, 0], ["O", "8c", 0.25, 0.25, 0.25], ["O", "24e", 0.2289, 0, 0]], "relaxed_in": "r²SCAN+U (U = 1 eV on Pu)", "starting_structure": "a calculated one from the Alexandria database"}, "values": {"filled_shells": {"Pu 6d": {"electrons_per_atom": 1.5, "centre_eV": -3.98, "lower_mark_eV": -4.5, "upper_mark_eV": -3.4}, "Pu 5f": {"electrons_per_atom": 5.0, "centre_eV": -0.9, "lower_mark_eV": -3.3, "upper_mark_eV": 0.0}, "O 2p": {"electrons_per_atom": 5.2, "centre_eV": -3.05, "lower_mark_eV": -4.0, "upper_mark_eV": -2.1}}, "shares_within_0.3_eV_of_the_valence_band_top_percent": {"Pu 5f": 89, "O 2p": 9, "Ca 3d": 1, "the rest": 1}, "shares_within_0.3_eV_of_the_conduction_band_bottom_percent": {"Pu 5f": 75, "O 2p": 12, "Ca 3d": 9, "the rest": 4}, "shares_of_the_highest_filled_state_percent": {"Pu 5f": 100}, "shares_of_the_lowest_empty_state_percent": {"Pu 5f": 76, "Ca 3d": 11, "O 2p": 7, "the rest": 6}, "other_spins_edge_below_the_valence_band_top_eV": 1.71, "other_spins_edge_above_the_conduction_band_bottom_eV": 0.95, "top_and_bottom_have_opposite_spins": false}, "ground_state": {"method": "r²SCAN+U", "program": "dft", "energy_above_hull_meV_per_atom": 81, "magnetic_order": "ferromagnetic", "kind_of_order_is_decided_in_this_method": false}, "notes_on_the_results": {"notes": ["The remaining notes are on the crystal's structure and ground state.", "The ground state's moments on plutonium are the spins alone, without the orbital moments that spin–orbit coupling brings. The real moments on plutonium, and their order, may be quite different, or they may vanish.", "The magnetic order is undecided, since the lowest states are too close to rank with confidence.", "The gap depends on the order: in r²SCAN+U and on the same k-points, another state, with opposed spins and no net moment, has a gap that is 0.13 eV wider.", "The electrons with a U may settle in several states, and this is the lowest that a search found in this cell."]}, "run_times": {"this_property": ["r²SCAN+U single point with density of states, 2 runs (15 atoms, 5×5×5 k-mesh, 10×10×10 k-mesh for the density of states, spin-polarised): 21 to 30 s each on 16 vCPUs (Intel Xeon).", "Of these, the runs added for the analysis of the shells (methods run: r²SCAN+U) used 8.0 vCPU-minutes.", "Of these, the runs added for the analysis of the band edges (methods run: r²SCAN+U) used 5.6 vCPU-minutes.", "A calculation may also rest on runs that weren't added for it."]}}